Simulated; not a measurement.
{"formula": "RbTaSiS5", "space_group": "P-1", "property": "relaxed structure and formation energy", "method": {"name": "r²SCAN+rVV10", "program": "dft"}, "notes": ["A learned potential took the relaxation's first steps, and DFT finished it. No distortion of lower symmetry was looked for, except any that an order of spins or orbitals brings, so the crystal may be unstable against one.", "The values with spin–orbit coupling rest on a further run, with no atom moved. All the others leave it out.", "The hull is built from a list of measured and predicted phases of these elements, in the same method. Most of those were relaxed by a learned potential and then loosely by DFT, which in a few left the potential's cell as it was.", "In our tests the cohesive energies of 22 transition metals missed by 0.4 eV per atom on average, and a compound carries its elements' errors in proportion.", "A label such as S1 counts that element's sites, in the structure's order.", "The formation energy is relative to bcc Rb, bcc Ta, diamond Si and orthorhombic S₈.", "Our list of phases has no other structure of this formula, so none was compared.", "The gap in r²SCAN+rVV10 is typically 20 to 30% too narrow, by our tests."], "values": {"formation_energy_eV_per_atom": -1.147, "energy_above_hull_meV_per_atom": 0, "cohesive_energy_eV_per_atom": 4.82, "band_gap_eV": 1.11, "gap_is_direct": true, "least_direct_gap_eV": 1.11, "density_g_per_cm3": 3.91, "volume_Å3_per_atom": 24.15, "magnetic_order": "none", "formation_energy_with_spin_orbit_eV_per_atom": -1.146, "band_gap_with_spin_orbit_eV": 1.1, "least_direct_gap_with_spin_orbit_eV": 1.1, "dimensions_of_bonding": 3, "is_polar": false, "nearest_neighbours_Å": {"Si–S": 2.1, "Ta–S": 2.31, "Rb–S": 3.38}, "neighbours": {"Rb": "10 S at 3.38 to 3.71 Å", "Ta": "6 S at 2.31 to 2.55 Å [TaS₆ octahedron, uneven bonds, angles 81 to 99°]", "Si": "4 S (2 at 2.10 and 2 at 2.16 Å) [SiS₄ tetrahedron, angles 98 to 116°]", "S1": "2 Ta at 2.32 and 2.55 Å (92° apart) and 2 Rb at 3.38 and 3.40 Å", "S2": "1 Si at 2.10 Å, 1 Ta at 2.53 Å (Si–S–Ta 107°) and 3 Rb (1 at 3.41, 1 at 3.65 and 1 at 3.71 Å)", "S3": "1 Si at 2.10 Å, 1 Ta at 2.49 Å (Si–S–Ta 110°) and 2 Rb at 3.58 and 3.67 Å", "S4": "2 Ta at 2.31 and 2.54 Å (91° apart) and 1 Rb at 3.49 Å", "S5": "2 Si at 2.16 Å (82° apart) and 2 Rb at 3.47 and 3.52 Å"}, "shortest_distances_of_other_pairs_Å": {"Si–Si": 2.83, "Ta–Ta": 3.47, "Ta–Si": 3.72}, "lowest_mixture_of_other_formulas": [{"formula": "Rb2Si2S5", "space_group": "C2/c", "share_of_atoms": 0.562, "formation_energy_eV_per_atom": -1.181, "structure_is_by_analogy": true}, {"formula": "TaS3", "space_group": "P2_1/m", "share_of_atoms": 0.25, "formation_energy_eV_per_atom": -0.964, "structure_is_from": "the Materials Project"}, {"formula": "TaS2", "space_group": "P6_3/mmc", "share_of_atoms": 0.188, "formation_energy_eV_per_atom": -1.209, "structure_is_from": "the Materials Project"}], "energy_above_that_mixture_meV_per_atom": -15}, "structure": {"cell": {"a": 6.935, "b": 6.942, "c": 8.915, "alpha": 69.93, "beta": 78.57, "gamma": 74.9}, "sites": [["Rb", "2i", 0.0835, 0.3656, 0.3195], ["Ta", "2i", 0.26, 0.9733, 0.9949], ["Si", "2i", 0.4809, 0.6987, 0.3806], ["S", "2i", 0.0654, 0.7626, 0.9689], ["S", "2i", 0.2021, 0.8662, 0.2991], ["S", "2i", 0.2817, 0.1404, 0.6975], ["S", "2i", 0.4286, 0.2526, 0.0033], ["S", "2i", 0.4358, 0.6138, 0.6403]], "relaxed_in": "r²SCAN+rVV10", "before_relaxation": {"source": "a guess, made by putting other elements into another crystal's structure, and relaxing or resizing it with learned potentials", "space_group": "P-1", "cell": {"a": 6.991, "b": 7.282, "c": 9.144, "alpha": 67.64, "beta": 78.17, "gamma": 73.46}, "sites": [["Rb", "2i", 0.0865, 0.3566, 0.3119], ["Ta", "2i", 0.2622, 0.9686, 0.9942], ["Si", "2i", 0.4827, 0.6946, 0.3757], ["S", "2i", 0.0715, 0.7743, 0.9673], ["S", "2i", 0.2042, 0.8703, 0.2938], ["S", "2i", 0.2756, 0.1596, 0.7024], ["S", "2i", 0.4248, 0.2442, 0.0005], ["S", "2i", 0.4397, 0.6109, 0.6326]]}}, "notes_on_the_results": {"notes": ["Through its 6 S, Ta shares edges with 2 Ta, and corners with 2 Si. Through its 4 S, Si shares an edge with 1 Si, and corners with 2 Ta. That count leaves out Rb.", "No moments survive from a start with parallel spins.", "The band gap is direct, at Γ."], "on_the_method": {"known_error": "On compounds with a large volume per atom in our tests, it missed measured formation enthalpies by 0.06 eV per atom and volumes by 1.7% on average. Its competing phases and elements may have used any of our builds. Put on one zero, their energies agreed within 0.13 meV per atom in nine of ten, but about one magnetic run in fifty ended in another state."}}, "run_times": {"relaxation_and_ground_state": ["The learned potential PET-MAD, first guess at the structure, which DFT may not use (16 atoms): 17 s on 4 vCPUs (AMD EPYC).", "r²SCAN+rVV10 single point, 2 runs (16 atoms): 17 s (24 k-points, spin-polarised) and 17 s (120 k-points) on 16 vCPUs (Intel Xeon).", "r²SCAN+rVV10 single point (16 atoms, 18 k-points): 11 s on 4 vCPUs (Intel Xeon).", "r²SCAN+rVV10 relaxation (16 atoms, 24 k-points, 8 steps): 16 s on 16 vCPUs (Intel Xeon).", "r²SCAN+rVV10 single point with band energies, 2 runs (16 atoms, 32 k-points): 6 s (bands at 7 k-points) and 23 s (bands at 104 k-points) on 16 vCPUs (Intel Xeon).", "r²SCAN+rVV10+SOC single point with band energies (16 atoms, 18 k-points, bands at 13 k-points): 16 s on 16 vCPUs (Intel Xeon).", "Together these used 27 vCPU-minutes."]}}